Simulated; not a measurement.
{"material": "Al0.83Sc0.17N with Ga on 16.7% of the cation sites, stress-free", "wanted": "its permittivity, stiffness and piezoelectric constants", "series": ["Wurtzites with 8 Ga on cation sites, in a cell of 48 formula units, stress-free: the host changes", "Al0.83Sc0.17N with 8 X on cation sites, in a cell of 48 formula units, stress-free: the element X changes", "Al0.83Sc0.17N with n Ga on cation sites, in a cell of 48 formula units, stress-free: the number n changes"], "method": "Plane-wave PAW DFT in our DFT code, at 0 K, in a neutral periodic cell of 48 formula units, Al32Sc8Ga8N48, with a smooth cutoff centred at 570 eV (510 in HSE06). Structures were searched with the learned potential PET-MAD, and relaxed on the forces of r²SCAN+rVV10. The cations are in one fixed quasi-random arrangement. The cell's a and c are relaxed, and it keeps its hexagonal shape. Values in r²SCAN, PBEsol, LDA and HSE06 are each relaxed again in that functional, on its own lattice. Gaps are between the last filled and the first empty level on four k-points that include Γ, after a search for lower electronic states. Optical permittivities and Born charges are by perturbation theory, on k-points that our DFT code refines. The ions' harmonic response, the stiffness and the Berry phases are by finite differences on the k-point (¼, ¼, ¼), and in HSE06 on those four points.", "definitions": "Permittivities are relative and at fixed strain, stiffnesses are at fixed field, and piezoelectric constants are the proper ones. All are those of one domain, with no part from moving walls, hopping defects or a change of phase. Axis 3 is c, from a cation to the anion that it bonds along c, and the tensors are averaged about it. d33f = e33/C33 and e31f = e31 − e33·C13/C33 are a clamped film's, kt² = e33²/(e33² + ε₀·ε33·C33), and the sound speed is the longitudinal one at open circuit. The effective polar frequency is that at which one vibration with all the Born charges' strength would give the ions' part of the permittivity. The shifts are means along axis 3, for a field or a strain along it, and linearity is tested only there. Coordinations are Hoppe's effective ones.", "known_errors": ["Mean errors of r²SCAN+rVV10 against measurements at room temperature, with marks that were set beforehand: undoped wurtzites' stiffness, 5% on 15 values (mark 10%); undoped wurtzites' piezoelectric constants, 17% on 6 values (mark 20%); undoped wurtzites' static permittivity, 8% on 5 values (mark 15%); AlScN's stiffness, 5% on 14 values (mark 10%) and 8% on 6 changes with doping (mark 50%); AlScN's piezoelectric constants e, 10% on 11 values (mark 20%) and 22% on 2 changes with doping (mark 50%); AlScN's piezoelectric constants d, 13% on 7 values (mark 30%); d33 in wurtzite alloys other than AlScN, 57% on 4 values (mark 30%), which misses; their gain in d33, 37% on 6 changes with doping (mark 50%); AlN alloys' coupling, 36% on 7 values (mark 30%) and 65% on 2 changes with doping (mark 50%), which misses; AlN alloys' sound speed, 6% on 5 values (mark 7%) and 20% on 3 changes with doping (mark 50%); AlN alloys' static permittivity, 19% on 8 values (mark 20%); wurtzites' optical permittivity, 12% on 11 values (mark 10%) and 37% on 5 changes with doping (mark 50%), which misses.", "For AlN and its alloys alone, the sizes were off by these amounts: static permittivity −35 to +15% (9 values); constants e −13 to +24% (14 values); constants d −22 to +28% (9 values); coupling −4 to +94% (7 values); stiffness −16 to +14% (19 values); optical permittivity −6 to −3% (3 values).", "Most alloys' measured values are films' or resonators', and laboratories differ by up to about half, so that error may not all be the method's. Strained films, GaN's piezoelectric constants and hosts other than AlN, GaN and ZnO weren't checked against measurements.", "Against denser k-meshes, in three alloys, the semilocal permittivities, stiffnesses and e33 moved by 0.2% at most, and the shears' e by under 2%.", "In 8 polar cells VASP, along our DFT code's patterns of shifts, differed on average by 12.6% in the ions' part of ε33, 1.2% in e33 and 0.3% in C33.", "In 12 nitride alloys, the standard deviation between two or three quasi-random arrangements was 0 to 8% in e33, 1 to 12% in d33f and 0 to 5% in ε33."], "phases": {"wurtzite": {"static_permittivity_33": {"r²SCAN+rVV10": 11.01, "r²SCAN": 11.05, "PBEsol": 11.71, "LDA": 11.42, "HSE06": 10.9}, "static_permittivity_11": {"r²SCAN+rVV10": 8.92, "r²SCAN": 8.96, "PBEsol": 9.47, "LDA": 9.25, "HSE06": 8.78}, "optical_permittivity_33": {"r²SCAN+rVV10": 4.98, "r²SCAN": 4.96, "PBEsol": 5.43, "LDA": 5.34, "HSE06": 4.78}, "optical_permittivity_11": {"r²SCAN+rVV10": 4.78, "r²SCAN": 4.77, "PBEsol": 5.19, "LDA": 5.11, "HSE06": 4.6}, "e33_C_per_m2": {"r²SCAN+rVV10": 1.77, "r²SCAN": 1.7, "PBEsol": 1.82, "LDA": 1.91, "HSE06": 1.78}, "e31_C_per_m2": {"r²SCAN+rVV10": -0.65, "r²SCAN": -0.62, "PBEsol": -0.67, "LDA": -0.7, "HSE06": -0.64}, "e15_C_per_m2": {"r²SCAN+rVV10": -0.3, "r²SCAN": -0.28, "PBEsol": -0.31, "LDA": -0.33, "HSE06": -0.29}, "d33_pm_per_V": {"r²SCAN+rVV10": 8.8, "r²SCAN": 8.4, "PBEsol": 10.2, "LDA": 10.4, "HSE06": 8.9}, "d31_pm_per_V": {"r²SCAN+rVV10": -3.5, "r²SCAN": -3.4, "PBEsol": -4.1, "LDA": -4.2, "HSE06": -3.5}, "d15_pm_per_V": {"r²SCAN+rVV10": -2.9, "r²SCAN": -2.7, "PBEsol": -3.3, "LDA": -3.4, "HSE06": -2.8}, "d33f_pm_per_V": {"r²SCAN+rVV10": 5.93, "r²SCAN": 5.7, "PBEsol": 6.61, "LDA": 6.68, "HSE06": 6.0}, "e31f_C_per_m2": {"r²SCAN+rVV10": -1.38, "r²SCAN": -1.3, "PBEsol": -1.46, "LDA": -1.56, "HSE06": -1.38}, "thickness_coupling_kt2_percent": {"r²SCAN+rVV10": 9.7, "r²SCAN": 9.0, "PBEsol": 10.4, "LDA": 11.2, "HSE06": 10.0}, "C33_GPa": {"r²SCAN+rVV10": 298, "r²SCAN": 299, "PBEsol": 275, "LDA": 286, "HSE06": 296}, "C11_GPa": {"r²SCAN+rVV10": 345, "r²SCAN": 343, "PBEsol": 323, "LDA": 339, "HSE06": 346}, "C12_GPa": {"r²SCAN+rVV10": 145, "r²SCAN": 142, "PBEsol": 141, "LDA": 150, "HSE06": 144}, "C13_GPa": {"r²SCAN+rVV10": 123, "r²SCAN": 120, "PBEsol": 120, "LDA": 128, "HSE06": 123}, "C44_GPa": {"r²SCAN+rVV10": 104, "r²SCAN": 104, "PBEsol": 95, "LDA": 99, "HSE06": 105}, "sound_speed_along_c_km_per_s": {"r²SCAN+rVV10": 9.3, "r²SCAN": 9.29, "PBEsol": 8.99, "LDA": 9.09, "HSE06": 9.29}, "gap_eV": {"r²SCAN+rVV10": 4.14, "r²SCAN": 4.15, "PBEsol": 3.52, "LDA": 3.73, "HSE06": 4.9}, "lattice_constants_A": {"r²SCAN+rVV10": [3.188, 5.048], "r²SCAN": [3.193, 5.058], "PBEsol": [3.194, 5.051], "LDA": [3.169, 5.007], "HSE06": [3.191, 5.046]}, "what_explains_them_in_r²SCAN+rVV10": {"c_over_a": 1.583, "mean_u": 0.3849, "least_and_most_buckling_of_a_column_A": [0.38, 0.65], "volume_per_cation_site_A3": 22.22, "density_g_per_cm3": 3.82, "by_element": {"Al": {"coordination": 4.0, "bond_A": 1.898, "bader_charge_e": 2.5, "born_charge_11_33_e": [2.59, 2.71], "shift_against_N_pm_per_MV_per_cm": 0.23, "shift_against_N_pm_per_percent_of_strain": 0.91}, "Ga": {"coordination": 4.0, "bond_A": 1.953, "bader_charge_e": 1.65, "born_charge_11_33_e": [2.6, 2.76], "shift_against_N_pm_per_MV_per_cm": 0.25, "shift_against_N_pm_per_percent_of_strain": 0.81}, "Sc": {"coordination": 4.0, "bond_A": 2.065, "bader_charge_e": 1.89, "born_charge_11_33_e": [3.0, 3.26], "shift_against_N_pm_per_MV_per_cm": 0.39, "shift_against_N_pm_per_percent_of_strain": 2.35}, "N": {"coordination": 3.9, "bond_A": 1.924, "bader_charge_e": -2.25, "born_charge_11_33_e": [-2.66, -2.81]}}, "largest_shear_stress_that_the_held_shape_leaves_GPa": 0.3, "effective_polar_frequency_11_33_per_cm": [622, 544], "ions'_part_of_the_permittivity_33": {"linear": 6.03, "between fields of ±1 MV/cm": 6.02}, "with_the_ions_clamped": {"e33_C_per_m2": -0.58, "C33_GPa": 417}, "ions'_part_of_e33_C_per_m2": {"linear": 2.35, "between strains of ±0.5%": 2.35}}}}, "changes": {"from": "AlN with Sc on 16.7% of the cation sites, stress-free", "the wurtzite phase's static permittivity along c": {"r²SCAN+rVV10": 0.09, "r²SCAN": 0.11, "PBEsol": 0.05, "LDA": 0.01, "HSE06": 0.04, "methods_agree_on_the_sign": "too close to tell"}, "the wurtzite phase's e33, in C/m²": {"r²SCAN+rVV10": -0.22, "r²SCAN": -0.22, "PBEsol": -0.26, "LDA": -0.27, "HSE06": -0.23, "methods_agree_on_the_sign": "yes"}, "the wurtzite phase's d33 with its plane clamped, in pm/V": {"r²SCAN+rVV10": -1.05, "r²SCAN": -1.01, "PBEsol": -1.38, "LDA": -1.42, "HSE06": -1.11, "methods_agree_on_the_sign": "yes"}, "the wurtzite phase's thickness coupling kt², in %": {"r²SCAN+rVV10": -2.9, "r²SCAN": -2.8, "PBEsol": -3.4, "LDA": -3.7, "HSE06": -2.9, "methods_agree_on_the_sign": "yes"}, "the wurtzite phase's C33, in GPa": {"r²SCAN+rVV10": 13, "r²SCAN": 12, "PBEsol": 15, "LDA": 17, "HSE06": 13, "methods_agree_on_the_sign": "yes"}}, "r²SCAN+rVV10_structure_of_the_wurtzite_phase": {"cell_A": [[9.565, 0.0, 0.0], [0.0, 11.044, 0.0], [0.0, 0.0, 10.095]], "fractional_positions": {"Al": "0.0028 0.0006 0.0005; 0.1648 0.2473 0.0005; 0.9991 0.1631 0.2491; 0.1631 0.4099 0.2481; 0.9961 0.0003 0.5007; 0.9984 0.1647 0.7512; 0.0058 0.5027 0.9989; 0.1618 0.7538 0.0002; 0.1605 0.9219 0.2485; 0.9964 0.4987 0.5037; 0.1595 0.7551 0.5021; 0.9989 0.6686 0.7510; 0.1615 0.9206 0.7526; 0.3293 0.9995 0.0020; 0.4991 0.2499 0.0035; 0.3315 0.1698 0.2463; 0.5021 0.4056 0.2529; 0.5040 0.2461 0.4981; 0.3326 0.1614 0.7537; 0.3310 0.4943 0.0108; 0.4969 0.7528 0.0005; 0.5023 0.9232 0.2503; 0.5049 0.7531 0.5031; 0.4984 0.9194 0.7514; 0.8349 0.2489 0.9988; 0.6682 0.1630 0.2517; 0.8337 0.2494 0.5021; 0.6681 0.1660 0.7487; 0.8416 0.7512 0.9986; 0.8373 0.9207 0.2501; 0.6725 0.4991 0.5034; 0.8394 0.9170 0.7507", "Ga": "0.1613 0.2485 0.5003; 0.1633 0.4119 0.7543; 0.0029 0.6708 0.2514; 0.6715 0.9999 0.5034; 0.8377 0.4161 0.7530; 0.6645 0.4990 0.0006; 0.8342 0.7498 0.5032; 0.6716 0.6717 0.7534", "Sc": "0.3314 0.0008 0.4929; 0.5015 0.4097 0.7468; 0.3295 0.6712 0.2400; 0.3303 0.4976 0.4853; 0.3299 0.6699 0.7492; 0.6680 0.0006 0.9921; 0.8377 0.4132 0.2455; 0.6683 0.6714 0.2450", "N": "0.9996 0.0030 0.1886; 0.1623 0.2463 0.1891; 0.9934 0.1627 0.4389; 0.1465 0.4117 0.4341; 0.9990 0.0029 0.6899; 0.1656 0.2427 0.6958; 0.9996 0.1656 0.9399; 0.1671 0.4134 0.9484; 0.0151 0.5060 0.1840; 0.1567 0.7644 0.1849; 0.0025 0.6625 0.4452; 0.1500 0.9142 0.4357; 0.0020 0.5041 0.6923; 0.1516 0.7602 0.6901; 0.0025 0.6655 0.9389; 0.1658 0.9186 0.9419; 0.3312 0.0029 0.1962; 0.5024 0.2430 0.1916; 0.3355 0.1801 0.4328; 0.5172 0.4086 0.4433; 0.3298 0.9978 0.6995; 0.4987 0.2308 0.6850; 0.3331 0.1661 0.9445; 0.4926 0.4144 0.9518; 0.3339 0.4826 0.2031; 0.4996 0.7672 0.1841; 0.3318 0.6836 0.4512; 0.5115 0.9122 0.4376; 0.3246 0.4949 0.6882; 0.5093 0.7596 0.6901; 0.3301 0.6626 0.9633; 0.4855 0.9125 0.9379; 0.6690 0.0004 0.1983; 0.8334 0.2353 0.1860; 0.6700 0.1680 0.4412; 0.8345 0.4151 0.4523; 0.6703 0.9990 0.7038; 0.8344 0.2462 0.6912; 0.6659 0.1818 0.9353; 0.8404 0.4164 0.9500; 0.6549 0.4931 0.1916; 0.8447 0.7608 0.1851; 0.6641 0.6633 0.4508; 0.8371 0.9170 0.4397; 0.6764 0.5055 0.6913; 0.8391 0.7541 0.6961; 0.6679 0.6726 0.9503; 0.8489 0.9118 0.9368"}}, "run_times": ["one phase's search with PET-MAD, and its r²SCAN+rVV10 relaxations in our DFT code, 2 runs (96 atoms): 147 to 204 s each on 8 vCPUs (AMD EPYC).", "r²SCAN+rVV10 relaxations and responses to fields and strains, for 1 phase, in our DFT code (96 atoms): 739 s on 16 vCPUs (AMD EPYC).", "the phases relaxed again in r²SCAN, in our DFT code, with steps from PET-MAD (96 atoms): 48 s on 8 vCPUs (AMD EPYC).", "r²SCAN relaxations and responses to fields and strains, for 1 phase, in our DFT code (96 atoms): 481 s on 16 vCPUs (AMD EPYC).", "the phases relaxed again in PBEsol, in our DFT code, with steps from PET-MAD (96 atoms): 40 s on 8 vCPUs (AMD EPYC).", "PBEsol relaxations and responses to fields and strains, for 1 phase, in our DFT code (96 atoms): 431 s on 16 vCPUs (Intel Xeon).", "the phases relaxed again in LDA, in our DFT code, with steps from PET-MAD (96 atoms): 44 s on 8 vCPUs (AMD EPYC).", "LDA relaxations and responses to fields and strains, for 1 phase, in our DFT code (96 atoms): 326 s on 16 vCPUs (AMD EPYC).", "HSE06 relaxations and responses to fields and strains, for 1 phase, in our DFT code (96 atoms): 147 s on one H200."]}